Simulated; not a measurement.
{"formula": "Si0.109Ge0.891", "space_group": "Fd-3m", "property": "random alloy", "of": {"alloy": "Si1-xGex", "x": 0.891}, "method": {"name": "r²SCAN on a special quasirandom cell of 110 atoms, at 0 K and without the entropy of mixing; the gap is HSE06's without spin–orbit coupling, self-consistent on one k-point, plus what a dense mesh adds in the end members, and with degenerate band edges averaged", "program": "The DFT code, and icet 4.0 for the arrangement", "known_error": "In our tests on 14 alloys of tetrahedral semiconductors, the gap (with spin–orbit coupling, where that was calculated) was on average 0.2 eV narrower than the measured one (mostly at low temperature); outside the nitrides the bowing was on average 0.1 eV off, and usually too small; and six alloys' interaction parameters lay on average 0.03 eV from those fitted to phase diagrams, usually above."}, "notes": ["A point with no name holds a band edge of an end member, and in the alloy may lie on a valley's slope.", "The distances are means over each shared site's 4 nearest atoms.", "The formation energy is relative to diamond Ge and diamond Si.", "Our list of phases has no other structure of this formula, so none was compared.", "Coordinates of k are in the reciprocal axes of the conventional cell."], "values": {"band_gap_eV": 0.91, "band_gap_with_spin_orbit_eV": 0.82, "gap_type": "indirect", "valence_top_at": "Γ", "conduction_bottom_at": "L", "least_direct_gap_eV": 1.13, "gaps_to_the_conduction_edge_at_other_points_eV": {"near k = (0.86, 0, 0)": 1.06}, "bowing_at_this_x_eV": 0.14, "end_members_gaps_in_this_structure_eV": {"Si": 1.14, "Ge": 0.77}, "mixing_energy_meV_per_atom": 4.1, "interaction_parameter_eV_per_shared_site": 0.043, "formation_energy_eV_per_atom": 0.004, "density_g_per_cm3": 5.0, "volume_Å3_per_atom": 22.5, "volume_above_vegards_law_percent": -0.1, "mean_nearest_neighbour_distances_Å": {"Si–Si": 2.38, "Si–Ge": 2.41, "Ge–Ge": 2.45}}, "structure": {"origin_choice": 2, "cell": {"a": 5.646}, "sites": [[{"Si": 0.109, "Ge": 0.891}, "8a", 0.125, 0.125, 0.125]], "relaxed_in": "r²SCAN", "starting_structure": "one between the relaxed Si and Ge, both begun in the structure of Si, which is a measured one from the Crystallography Open Database"}, "ground_state": {"method": "r²SCAN", "program": "dft", "energy_above_hull_meV_per_atom": 4}, "notes_on_the_results": {"notes": ["In our test HSE06 put germanium's Γ valley 0.14 eV too low against its L valley, so the gap at Γ is too narrow by about that.", "The gap with spin–orbit coupling is HSE06's, less the 0.09 eV that the coupling takes from r²SCAN's gap in this cell.", "The bowing is of the gap from Γ to L, which is 2.20 eV in Si and 0.77 in Ge.", "The structure is the supercell's average, in Si's symmetry, and the atoms lie up to 0.07 Å from its sites. A learned potential took the relaxation's first steps, and DFT finished it."]}, "run_times": {"this_property": ["r²SCAN single point, 6 runs (2 atoms): from 1 s (6×6×6 k-mesh, spin-polarised) to 4 s (440 k-points) on 4 vCPUs, summing to 14 s.", "r²SCAN relaxation, 2 runs (2 atoms): 2 s (432 k-points, 3 steps) and 4 s (7×7×7 k-mesh, 4 steps) on 4 vCPUs (Intel Xeon).", "r²SCAN relaxation (110 atoms, 2×2×2 k-mesh, 4 steps): 9.7 min on 16 vCPUs (AMD EPYC).", "r²SCAN single point with band energies, 7 runs (2 atoms): from 1 s (8×8×8 k-mesh, bands at 109 k-points) to 3 s (55 k-points, bands at 3 k-points) on 4 vCPUs, summing to 14 s.", "r²SCAN single point with band energies (110 atoms, 1 k-point, bands at 8 k-points): 11 min on 16 vCPUs (Intel Xeon).", "The learned potential PET-MAD, relaxations of the shaken end members, with the choice of their supercell (110 atoms): 42 s on 4 vCPUs (Intel Xeon).", "HSE06 single point with band energies, 4 runs (2 atoms, bands at 3 k-points): from 6 s (7×7×7 k-mesh) to 45 s (55 k-points) on 16 vCPUs, summing to 95 s.", "icet and the learned potential PET-MAD, search for a special quasirandom structure, and its relaxation to start DFT from (110 atoms): 29 s on 4 vCPUs (Intel Xeon).", "r²SCAN+SOC single point with band energies, 2 runs (2 atoms, 55 k-points, bands at 3 k-points): 5 to 9 s each on 4 vCPUs.", "r²SCAN+SOC single point with band energies (110 atoms, 1 k-point, bands at 2 k-points): 27 min on 32 vCPUs (AMD EPYC).", "HSE06 single point with unfolded bands (110 atoms, 1 k-point, bands at 3 k-points): 35 min on 32 vCPUs (AMD EPYC).", "Together these used 39 vCPU-hours.", "Its runs, timed or not, include those on its pure end members."]}}